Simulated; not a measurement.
{"formula": "Al2TeS2", "space_group": "I4_1md", "property": "lattice thermal conductivity", "of": {"temperature_K": 300}, "method": {"name": "the phonons' Boltzmann equation with three-phonon, four-phonon and isotope scattering, and wave-like tunnelling between branches, on forces from r²SCAN+rVV10", "program": "The DFT code, phono3py 4.13 and FourPhonon 1.3, with our own scripts for the force constants", "known_error": "In our test of r²SCAN near 300 K on 44 crystals that are bonded in three dimensions, it lay typically 13% above single crystals' measured values and 50% above polycrystals', and one in ten was off by a factor of 2."}, "notes": ["The crystal is taken as perfectly ordered, and any mixing of its elements on one kind of site, as in a solid solution, would usually lower the conductivity, and greatly if their masses differ widely.", "The conductivity is a mean over directions, for the perfect lattice as it is at 0 K, whether or not that survives to this temperature.", "The force constants were fitted to the forces in 128 randomly displaced supercells, with Born charges found by perturbation theory with r²SCAN.", "The strongest bonds set the cubic forces' share, which says little of a loosely held atom.", "The carriers' medians are weighted by the heat that each mode carries, and that of the free path needn't be the product of the other two. These medians follow whichever modes still carry the heat, so more scattering can raise them.", "Branches are counted from the lowest at each wavevector.", "The phonons' mesh has 810 wavevectors, and a listed mode's share of the heat is that of all its equivalent wavevectors together. The modes nearest Γ also stand for the longer waves that the mesh misses, so their shares, and those of the lowest frequencies, depend on the mesh.", "Tunnelling between branches is in the conductivity, and is left out of the shares of the heat and of the medians.", "Wavevectors q are in the reciprocal axes of the conventional cell.", "The values leave out spin–orbit coupling.", "The remaining notes are on the crystal's structure and ground state.", "The gap in r²SCAN+rVV10 is typically 20 to 30% too narrow, by our tests."], "structure": {"cell": {"a": 7.061, "c": 10.098}, "sites": [["Al", "8b", 0, 0.2178, 0], ["Te", "4a", 0, 0, 0.5903], ["S", "8b", 0, 0.2592, 0.2234]], "relaxed_in": "r²SCAN+rVV10", "starting_structure": "a calculated one, made by putting other elements into a structure from the Materials Project or the Crystallography Open Database and relaxing it with the learned potential PET-OMat"}, "values": {"conductivity_W_per_m_K": 5.4, "conductivity_by_axis_W_per_m_K": {"a": 5.3, "b": 5.3, "c": 5.7}, "isotopically_pure_conductivity_W_per_m_K": 5.5, "conductivity_in_100_nm_grains_W_per_m_K": 2.6, "conductivity_by_axis_within_one_100_nm_grain_W_per_m_K": {"a": 2.5, "b": 2.5, "c": 2.6}, "frequency_below_which_heat_is_carried_in_100_nm_grains_cm-1": {"50%": 64, "90%": 205}, "percent_of_heat_by_the_lowest_three_branches_in_100_nm_grains": 48, "lattice_thermal_diffusivity_mm2_per_s": 3.8, "isochoric_heat_capacity_MJ_per_m3_K": 1.42, "heat_carriers": {"median_free_path_nm": 150, "median_speed_km_per_s": 2.3, "median_lifetime_ps": 65, "percent_of_heat_capacity_that_carries_half_the_heat": 0.43}, "frequency_below_which_heat_is_carried_cm-1": {"50%": 32, "90%": 170}, "percent_of_heat_by_frequency_cm-1": {"0 to 25": 33, "25 to 50": 36, "50 to 75": 9, "75 to 100": 5, "100 to 125": 3, "125 to 150": 2, "150 to 175": 3, "175 to 200": 4, "200 to 225": 2, "over 225": 3}, "percent_of_heat_by_branch": {"1": 20, "2": 28, "3": 25, "4": 1, "5": 5, "6": 1, "7 to 30": 19}, "modes_that_carry_the_most_heat": [{"branch": 3, "at": "q = (1/9, 0, 0)", "equivalent_wavevectors": 4, "frequency_cm-1": 24, "speed_km_per_s": 4.3, "lifetime_ps": 150, "percent_of_heat": 6.9}, {"branch": 2, "at": "q = (1/9, 0, 1/5)", "equivalent_wavevectors": 8, "frequency_cm-1": 23, "speed_km_per_s": 2.6, "lifetime_ps": 180, "percent_of_heat": 6.0}, {"branch": 3, "at": "q = (0, 0, 1/5)", "equivalent_wavevectors": 2, "frequency_cm-1": 28, "speed_km_per_s": 4.0, "lifetime_ps": 180, "percent_of_heat": 4.9}, {"branch": 3, "at": "q = (1/9, 0, 1/5)", "equivalent_wavevectors": 8, "frequency_cm-1": 35, "speed_km_per_s": 3.4, "lifetime_ps": 68, "percent_of_heat": 4.0}, {"branch": 2, "at": "q = (1/9, 1/9, 0)", "equivalent_wavevectors": 4, "frequency_cm-1": 22, "speed_km_per_s": 2.7, "lifetime_ps": 210, "percent_of_heat": 3.5}, {"branch": 1, "at": "q = (1/9, 1/9, 1/5)", "equivalent_wavevectors": 8, "frequency_cm-1": 25, "speed_km_per_s": 2.4, "lifetime_ps": 120, "percent_of_heat": 3.1}, {"branch": 1, "at": "q = (1/9, 0, 0)", "equivalent_wavevectors": 4, "frequency_cm-1": 12, "speed_km_per_s": 2.3, "lifetime_ps": 230, "percent_of_heat": 3.0}, {"branch": 2, "at": "q = (1/9, 1/9, 1/5)", "equivalent_wavevectors": 8, "frequency_cm-1": 28, "speed_km_per_s": 2.4, "lifetime_ps": 110, "percent_of_heat": 2.8}], "heat_capacity_weighted_anharmonic_linewidth_percent_of_frequency": 0.93, "cubic_forces_at_classical_thermal_displacements_percent_of_harmonic": 17, "four_phonon_percent_of_heat_carrying_phonons_scattering": 7, "tunnelling_percent_of_conductivity": 2}, "ground_state": {"method": "r²SCAN+rVV10", "program": "dft", "energy_above_hull_meV_per_atom": 0, "magnetic_order": "none"}, "notes_on_the_results": {"notes": ["The conductivity would be 8% higher without four-phonon scattering, and unchanged in the relaxation-time approximation.", "Our own correction for the longest sound waves, which phono3py's mesh samples poorly, gives 17% of the conductivity.", "The grains' walls are taken to scatter every phonon. The conductivity in grains includes 0.10 W/(m K) of tunnelling, which was calculated again with the walls' scattering added to the modes' widths. The values by axis within one grain include tunnelling.", "By the fitted force constants, the lowest optical mode at Γ is 62 cm⁻¹, moving the atoms mostly perpendicular to c, with 84% of its kinetic energy on Te; and the lowest mode of the waves that double the cell, at q = (1/2, 0, 1/2), is 42 cm⁻¹, moving the atoms mostly perpendicular to c, with 77% of its kinetic energy on Te, 12% on S and 11% on Al. A mode can be low because its atoms are heavy, so these shares needn't show which atom is held most loosely.", "A separate calculation of its harmonic spectrum, by frozen waves, found no imaginary mode at its own wavevectors."]}, "run_times": {"this_property": ["Drawing of randomly displaced supercells: 1 s on 4 vCPUs (AMD EPYC).", "r²SCAN+rVV10 single point, 132 runs: from 6 s (50 atoms, 6 k-points) to 17 s (30 atoms, 32 k-points) on 16 vCPUs, summing to 21 min.", "r²SCAN DFPT permittivity and Born charges with their ground state (10 atoms, 75 k-points, further k-points of its own for the field's response): 16 s on 16 vCPUs (AMD EPYC).", "phono3py and FourPhonon, phonon Boltzmann transport with three-phonon scattering and randomly sampled four-phonon processes, after a fit of force constants to given forces (10 atoms, 810 three-phonon q-points): 2.4 min on 16 vCPUs (Intel Xeon).", "Together these used 6.3 vCPU-hours."]}}